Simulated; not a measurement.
{"formula": "Rb2CdNpO6", "space_group": "Fm-3m", "property": "relaxed structure and formation energy", "method": {"name": "r²SCAN", "program": "dft", "known_error": "On compounds of Pa to Cm in our tests, with or without rVV10, it missed over 50 measured formation enthalpies by 0.07 to 0.08 eV per atom and 147 volumes by 2.2% on average."}, "notes": ["A learned potential took the relaxation's first steps, and DFT finished it. No distortion of lower symmetry was looked for, except any that an order of spins or orbitals brings, so the crystal may be unstable against one.", "The values with spin–orbit coupling rest on a further run, with no atom moved and the spins started along c. All the others leave it out. With Pa to Cm we haven't tested the coupling's effect on the formation energy against measurement, and it can differ much between functionals and between programs.", "The hull is built from a list of measured and predicted phases of these elements, in the same method. Most of those were relaxed by a learned potential and then loosely by DFT, which in a few left the potential's cell as it was.", "In our tests the cohesive energies of Th to Cm missed by up to 1 eV per atom.", "The states at the Fermi level are averaged over about 0.1 eV.", "The formation energy is relative to bcc Rb, hcp Cd, α-Np and O₂ molecules.", "Our list of phases has no other structure of this formula, so none was compared.", "Neptunium has no stable isotope, so this crystal is radioactive.", "Without a U, r²SCAN can turn an insulating oxide or halide with moments into a metal.", "r²SCAN can give a metal moments that are too large, or that the real one lacks, and can choose the wrong order."], "caution": "Some of these results are doubtful; see the notes after them.", "values": {"formation_energy_eV_per_atom": -2.045, "energy_above_hull_meV_per_atom": 105, "cohesive_energy_eV_per_atom": 4.44, "band_gap_eV": 0.0, "states_at_fermi_level_per_eV_per_atom": 0.46, "unenhanced_sommerfeld_coefficient_mJ_per_K2_per_mol_of_atoms": 1.08, "density_g_per_cm3": 6.55, "volume_Å3_per_atom": 15.63, "magnetic_order": "ferromagnetic", "kind_of_order_is_decided_in_this_method": false, "net_moment_μB_per_formula_unit": 0.99, "formation_energy_with_spin_orbit_eV_per_atom": -2.106, "band_gap_with_spin_orbit_eV": 0.0, "states_at_fermi_level_with_spin_orbit_per_eV_per_atom": 0.56, "dimensions_of_bonding": 3, "is_polar": false, "nearest_neighbours_Å": {"Np–O": 1.99, "Cd–O": 2.29, "Rb–O": 3.03}, "neighbours": {"Rb": "12 O at 3.03 Å [RbO₁₂ cuboctahedron]", "Cd": "6 O at 2.29 Å [CdO₆ octahedron]", "Np": "6 O at 1.99 Å [NpO₆ octahedron]", "O": "1 Np at 1.99 Å, 1 Cd at 2.29 Å and 4 Rb at 3.03 Å"}, "shortest_distances_of_other_pairs_Å": {"Rb–Cd": 3.7, "Rb–Np": 3.7}, "lowest_mixture_of_other_formulas": [{"formula": "Rb2NpO4", "space_group": "I4/mmm", "share_of_atoms": 0.7, "formation_energy_eV_per_atom": -2.708, "structure_is_from": "the Materials Project"}, {"formula": "CdO", "space_group": "Fm-3m", "share_of_atoms": 0.2, "formation_energy_eV_per_atom": -1.257, "structure_is_from": "the Materials Project"}, {"formula": "O2", "space_group": "C2/m", "share_of_atoms": 0.1, "formation_energy_eV_per_atom": -0.028, "structure_is_from": "the Materials Project"}], "energy_above_that_mixture_meV_per_atom": 105}, "structure": {"cell": {"a": 8.551}, "sites": [["Rb", "8c", 0.25, 0.25, 0.25], ["Cd", "4a", 0, 0, 0], ["Np", "4b", 0.5, 0.5, 0.5], ["O", "24e", 0.2674, 0, 0]], "relaxed_in": "r²SCAN", "before_relaxation": {"source": "a calculated one from the Alexandria database", "space_group": "Fm-3m", "cell": {"a": 8.673}, "sites": [["Rb", "8c", 0.25, 0.25, 0.25], ["Cd", "4a", 0, 0, 0], ["Np", "4b", 0.5, 0.5, 0.5], ["O", "24e", 0.2688, 0, 0]]}}, "notes_on_the_results": {"notes": ["Through its 6 O, Cd shares corners with 6 Np. Through its 6 O, Np shares corners with 6 Cd. That count leaves out Rb.", "The magnetic order is undecided, since the lowest states are too close to rank with confidence."]}, "run_times": {"relaxation_and_ground_state": ["The learned potential PET-OMat, first guess at the structure, which DFT may not use (10 atoms): 7 s on 4 vCPUs (Intel Xeon).", "r²SCAN single point, 11 runs: from 7 s (10 atoms, 6×6×6 k-mesh, light settings) to 2.4 min (10 atoms, 6×6×6 k-mesh, spin-polarised, light settings) on 4 vCPUs (Intel Xeon), summing to 9.4 min.", "r²SCAN single point (20 atoms, 108 k-points, spin-polarised, light settings): 45 s on 16 vCPUs (AMD EPYC).", "r²SCAN relaxation (10 atoms, 6×6×6 k-mesh, spin-polarised, 5 steps): 21 s on 16 vCPUs (Intel Xeon).", "r²SCAN single point with band energies (10 atoms, 8×8×8 k-mesh, bands at 68 k-points, spin-polarised): 16 s on 16 vCPUs (Intel Xeon).", "r²SCAN single point with band energies (10 atoms, 8×8×8 k-mesh, bands at 17 k-points, spin-polarised): 42 s on 4 vCPUs (Intel Xeon).", "r²SCAN single point with density of states (10 atoms, 5×5×5 k-mesh, 10×10×10 k-mesh for the density of states, spin-polarised): 30 s on 4 vCPUs (Intel Xeon).", "r²SCAN+SOC single point with density of states (10 atoms, 5×5×5 k-mesh, 10×10×10 k-mesh for the density of states): 75 s on 16 vCPUs (Intel Xeon).", "Together these used 85 vCPU-minutes."]}}